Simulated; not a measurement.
{"formula": "Na3PS4", "space_group": "P-42_1c", "property": "the optical frequencies, with the atoms that move in each", "method": {"name": "lattice dynamics at Γ, starting from the crystal as relaxed in r²SCAN0", "program": "our DFT code", "run_in": "r²SCAN0", "as_run": ["Our DFT code calculated the vibrations at Γ by perturbation theory in r²SCAN0, for the relaxed crystal. The force constants come from a coarser k-mesh than usual, and are corrected by the change that r²SCAN shows between the two."], "in_general": "The harmonic frequencies at the zone centre of the primitive cell are calculated in the ground state's own method and magnetic order, for a metal or an insulator. They leave out the longitudinal shift, anharmonicity and the rest of the zone, so they can't show that a crystal is stable. Against 15 or more crystals' measurements, r²SCAN's and HSE06's highest frequency was typically 2 or 3% off, more if soft. Our DFT code gives the force constants, or VASP the forces on displaced atoms, from which our own scripts take them. The scripts impose the crystal's symmetry and the acoustic sum rule, and find the modes."}, "notes": ["Our DFT code calculated the vibrations at Γ by perturbation theory in r²SCAN0, for the relaxed crystal. The force constants come from a coarser k-mesh than usual, and are corrected by the change that r²SCAN shows between the two."], "structure": {"cell": {"a": 6.912, "c": 7.098}, "sites": [["Na", "2a", 0, 0, 0], ["Na", "4d", 0, 0.5, 0.085], ["P", "2b", 0, 0, 0.5], ["S", "8e", 0.1505, 0.1905, 0.3355]], "relaxed_in": "r²SCAN0", "starting_structure": "a measured one from the Crystallography Open Database"}, "values": {"lowest_optical_vibration_at_Γ_in_cm⁻¹": 28, "highest_vibration_at_Γ_without_the_longitudinal_shift_in_cm⁻¹": 586}, "notes_on_the_results": {"notes": ["Optical vibrations at Γ in cm⁻¹, each with the element that has the largest share of its kinetic energy: 28 (×2, 66% Na), 77 (90% Na), 77 (×2, 75% Na), 93 (84% Na), 99 (×2, 59% S), 100 (56% S), 120 (×2, 64% S), 126 (×2, 62% S), 129 (56% S), 144 (91% S), 155 (×2, 83% Na), 157 (89% Na), 159 (×2, 84% Na), 171 (83% Na), 174 (55% Na), 176 (80% Na), 201 (×2, 75% Na), 204 (×2, 75% Na), 214 (99% S), 216 (99% S), 232 (100% S), 233 (98% S), 278 (87% S), 279 (83% S), 290 (×2, 82% S), 291 (×2, 86% S), 429 (100% S), 430 (100% S), 554 (62% P), 555 (×2, 63% P), 585 (65% P), 586 (×2, 65% P). In a polar crystal these are the transverse frequencies.", "Each element's frequency in cm⁻¹, if one of its atoms moved in every primitive cell, all in step, with the other atoms held, as a root mean square over sites and directions: Na 147, P 470 and S 277. The root mean square of all the frequencies at Γ, with the three acoustic ones as zero, is 272 cm⁻¹."]}, "run_times": {"this_calculation": ["Our DFT code, r²SCAN0 DFPT Γ-point phonons with their ground state (16 atoms, 3×3×3 k-mesh): 12 min on 32 vCPUs (Intel Xeon).", "Our DFT code, r²SCAN DFPT Γ-point phonons with their ground state, 2 runs (16 atoms): 22 s (3×3×3 k-mesh) and 36 s (48 k-points) on 16 vCPUs (Intel Xeon).", "Together these used 6.8 vCPU-hours."]}}